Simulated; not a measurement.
{"formula": "YMnGe", "space_group": "Pnma", "property": "plasma frequency and Fermi velocity", "method": {"name": "r²SCAN", "program": "The DFT code and BoltzTraP2 26.3.1", "known_error": "In our tests on 28 metals, its plasma frequencies missed the measured ones by 13% in the median and were mostly too high, most of all in the magnets Fe and FeSn, at 1.7 and 2.6 times the measured."}, "notes": ["BoltzTraP2 interpolated the bands from 888 irreducible k-points. The sums over the Fermi surface are at 300 K, without spin–orbit coupling. The plasma frequency is Drude's, unscreened. All electrons are taken to have one mean free path λ, which isn't calculated. Correlations that make electrons heavier are left out.", "These are the figures of the magnetic order that is given, and can change much with that order.", "The remaining notes are on the crystal's structure and ground state.", "A real form can lie above another if it is made at high pressure or temperature. DFT can also misrank two forms, as r²SCAN puts rutile above anatase, and hcp Co above bcc.", "A non-collinear magnetic order, of which none was calculated, may be lower.", "r²SCAN can give a metal moments that are too large, or that the real one lacks, and can choose the wrong order.", "r²SCAN's large moments on Mn made several metals' volumes over 5% too large in our tests."], "caution": "The crystal's structure or ground state is in some doubt; see the notes after the results.", "values": {"plasma_frequency_eV": 1.18, "rms_fermi_velocity_1e5_m_per_s": 1.41, "resistivity_times_mean_free_path_1e-16_ohm_m2": 53.5, "lowest_plasma_frequency_eV": 0.92, "highest_plasma_frequency_eV": 1.45, "resistivity_times_mean_free_path_along_best_axis_1e-16_ohm_m2": 37.1, "resistivity_times_mean_free_path_along_worst_axis_1e-16_ohm_m2": 83.0}, "structure": {"cell": {"a": 7.102, "b": 4.136, "c": 8.177}, "sites": [["Y", "4c", 0.0235, 0.25, 0.1753], ["Mn", "4c", 0.1389, 0.25, 0.5582], ["Ge", "4c", 0.2742, 0.25, 0.8797]], "relaxed_in": "r²SCAN", "starting_structure": "a measured one from the Crystallography Open Database"}, "ground_state": {"method": "r²SCAN", "program": "dft", "energy_above_hull_meV_per_atom": 12, "magnetic_order": "antiferromagnetic"}, "notes_on_the_results": {"notes": ["The plasma frequency is 1.45 eV along b, 1.12 along c and 0.92 along a, with a root mean square of 1.18.", "The resistivity times λ is 37.1 × 10⁻¹⁶ Ω m² along b, 58.6 along c and 83.0 along a, with a harmonic mean of 53.5.", "The remaining notes are on the crystal's structure and ground state.", "The crystal lies 12 meV per atom above another structure of this formula, one built by analogy with a form of YMnSi, in space group P4/nmm.", "In its magnetic order, a distortion strains the crystal by up to 0.3% and shifts atoms by up to 0.01 Å, which is averaged out in the structure that is given."]}, "run_times": {"this_property": ["r²SCAN single point with band energies, 9 runs (24 atoms, 180 k-points, spin-polarised): from 64 s (bands at 55 k-points) to 2.9 min (bands at 325 k-points) on 16 vCPUs, summing to 19 min.", "BoltzTraP2, band interpolation and Boltzmann transport, 4 runs (24 atoms): from 4 s (22 bands, 121 irreducible k-points) to 9 s (22 bands, 888 irreducible k-points) on 4 vCPUs (AMD EPYC), summing to 23 s.", "Together these used 5.1 vCPU-hours."]}}